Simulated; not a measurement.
{"material": "Mg₂Au on β-Ga₂O₃(100)", "family": "contacts to zinc oxide and gallium oxide", "design": {"semiconductor": "beta-Ga2O3", "face": "(100)", "contact": "Mg2Au"}, "name": "Mg₂Au on β-Ga₂O₃(100)", "semiconductor": "beta-Ga2O3", "semiconductor_face": "(100)", "contact": "Mg2Au", "contact_structure": "relaxed from COD 1510233", "contact_space_group": "Pnma", "spin": "none, so any magnetic order is left out", "terminating_element": null, "segregated_element": null, "method": "Periodic cells of alternating semiconductor and contact, each with two interfaces and its own orientation of the contact, which takes the strain. The learned potential PET-MAD chose each cell's endings and arrangement. The DFT code then relaxed all but the semiconductor's middle in r²SCAN (PAW, 480 eV). A barrier joins r²SCAN's Fermi level to the bulk's HSE06 band edges through the electrostatic potential in that middle. It and the interface energy are means of the cell's two interfaces. The interface energy is against the bulk semiconductor and the strained contact, whose strain energy is the learned potential's, at the chemical potentials given, which are in the middle of any range that is left free, and against the pure element for any added atoms. That with no reservoir has each cell at the potentials that favour it least, of those that the two crystals allow. A relaxation has settled once its forces are under 0.12 eV/Å and the next step promises under 0.03 eV, or once they are under 0.35 eV/Å and two steps have gained under 0.03 eV.", "check_against_measurements": {"summary": "This method failed its comparison with measurements on such contacts. Against published electron barriers of 28 contacts on ZnO and β-Ga₂O₃, it was 0.57 eV off (root mean square), and 0.28 eV too low on average. The difference between two contacts was 0.75 eV off, which is worse than the 0.25 eV of predicting none, as it makes barriers vary with the metal far more than measured ones do. Compounds and interface energies are unchecked. That comparison came before the search was made to favour stoichiometric faces, and a rerun of most of its cases was still worse than predicting none. The calculated gaps of ZnO and β-Ga₂O₃ are only 2.50 and 4.19 eV, against a measured 3.35 (as quoted in Allen's thesis, University of Canterbury, 2008) and 4.88 (as quoted by Mock et al., Physical Review B 96, 245205, 2017), so hole barriers are probably too low. So these values are this method's, and aren't known to be a real contact's.", "properties": {}}, "notes": ["every interface is clean and at 0 K; the search lets the outer 3 to 4 Å of each crystal mix, which for a reactive metal can take up most or all of the contact, as that may be only 11 Å thick", "the search is short and can miss the lowest arrangement, and the barriers have no image lowering or band bending", "the k-mesh is shifted to leave out the zone's centre, so states at a band's very edge aren't sampled; a negative barrier means that the Fermi level lies in the band, and its size is rough", "in choosing the cells, any more or less O than a stoichiometric face has was priced at whichever end of the semiconductor's range of chemical potentials favours it least"], "caution": "Some of these results are doubtful; see the notes after them.", "electron_barrier_eV": 0.05, "hole_barrier_eV": 4.14, "hse06_band_gap_eV": 4.19, "interface_energy_J_per_m2": -3.04, "interface_energy_with_no_reservoir_J_per_m2": -1.43, "values_are": "means over the cells", "cells_without_a_result": 0, "barrier_standard_error_eV": 0.16, "barrier_standard_error_is": "from the 0.27 eV by which such a contact's cells usually scatter", "chemical_potentials_against_the_elements_eV": {"Ga": -2.61, "O": -1.74, "Mg": -0.39, "Au": -0.78}, "cells": [{"contact_face": "(001)", "contact_strains_percent": [2.1, -4.4], "area_angstrom2": 52.9, "formula": "Au14Ga53Mg33O85", "electron_barrier_eV": 0.06, "hole_barrier_eV": 4.13, "interface_energy_J_per_m2": -3.19, "k_mesh": [6, 4, 1], "largest_force_eV_per_angstrom": 0.023, "relaxation_settled": true, "thickest_mixed_layer_angstrom": 4.8, "contact_atoms": 47, "contact_atoms_over_3.6_angstrom_from_the_semiconductors": 14, "structure_from_the_learned_potential": {"lattice_angstrom": [[0.0, 5.808, 0.0], [-9.115, 0.0, 0.0], [2.84, -0.607, 43.921]], "species": ["Mg", "Ga", "Mg", "Au", "Au", "Mg", "Mg", "Mg", "O", "O", "Ga", "Ga", "O", "O", "Mg", "Mg", "Mg", "Mg", "O", "O", "O", "O", "O", "O", "O", "O", "O", "Ga", "Ga", "Ga", "Ga", "Ga", "Ga", "O", "O", "O", "O", "O", "O", "Ga", "Ga", "Ga", "Ga", "Ga", "Ga", "O", "O", "O", "O", "O", "O", "O", "O", "O", "O", "O", "O", "Ga", "Ga", "Ga", "Ga", "Ga", "Ga", "O", "O", "O", "O", "O", "O", "Ga", "Ga", "Ga", "Ga", "Ga", "Ga", "O", "O", "O", "O", "O", "O", "O", "O", "O", "O", "O", "O", "Ga", "Ga", "Ga", "Ga", "Ga", "Ga", "O", "O", "O", "O", "O", "O", "Ga", "Ga", "Ga", "Ga", "Ga", "Ga", "O", "O", "O", "O", "O", "O", "O", "O", "O", "O", "O", "O", "Ga", "Ga", "Ga", "Ga", "Ga", "Ga", "O", "O", "O", "O", "O", "O", "Ga", "Ga", "Ga", "Ga", "Ga", "Ga", "O", "O", "O", "O", "O", "O", "O", "O", "O", "Mg", "Mg", "Mg", "Mg", "Mg", "O", "O", "O", "Ga", "Mg", "Mg", "Au", "Au", "Mg", "Ga", "Au", "Au", "Mg", "Mg", "Mg", "Mg", "Au", "Au", "Mg", "Mg", "Mg", "Mg", "Au", "Au", "Mg", "Mg", "Mg", "Mg", "Au", "Au", "Mg", "Mg", "Mg", "Mg", "Au", "Au"], "cartesian_positions_angstrom": [[-3.187, 3.439, -17.204], [-7.356, 0.875, -17.4], [-7.672, 3.516, -16.971], [-5.274, 2.046, -16.16], [-1.108, 2.475, -15.841], [-3.017, 0.53, -15.639], [-9.094, 5.644, -15.46], [-5.978, 5.292, -15.312], [-7.671, 4.319, -15.22], [-2.818, 0.118, -13.629], [-4.586, 2.927, -13.952], [-1.446, 1.543, -13.325], [-6.205, -0.005, -13.423], [-0.069, 0.085, -13.434], [-7.6, 4.34, -13.194], [-1.534, 4.442, -13.067], [-7.555, 1.403, -13.033], [-4.5, 5.876, -12.543], [-2.972, 2.938, -12.918], [-0.025, 2.908, -12.874], [-6.13, 2.89, -12.861], [-1.538, 1.544, -11.161], [-7.605, 4.262, -11.052], [-1.539, 4.258, -11.039], [-4.532, 1.497, -11.042], [-7.6, 1.579, -11.02], [-4.526, 4.37, -11.046], [-3.072, 2.908, -10.922], [0.002, 2.918, -10.886], [-6.05, 2.94, -10.923], [-1.509, 0.026, -10.046], [-7.604, 0.006, -10.026], [-4.55, 0.02, -9.829], [-0.008, 0.053, -9.017], [-2.975, 0.071, -8.963], [-6.122, 0.06, -8.964], [-3.039, 2.899, -8.994], [-0.01, 2.884, -8.979], [-6.064, 2.911, -8.999], [-7.591, 2.908, -7.913], [-4.554, 2.911, -7.897], [-1.525, 2.914, -7.895], [-0.002, 5.732, -7.045], [-3.018, 5.739, -7.013], [-6.093, 5.735, -7.017], [-4.553, 4.538, -7.07], [-7.6, 4.513, -7.037], [-1.516, 4.512, -7.016], [-7.6, 1.34, -6.918], [-4.554, 1.345, -6.917], [-1.514, 1.342, -6.906], [-3.042, 0.149, -5.073], [0.004, 0.147, -5.084], [-6.076, 0.146, -5.075], [-3.038, 2.77, -4.931], [0.0, 2.77, -4.931], [-6.076, 2.77, -4.931], [-1.519, 1.561, -4.864], [-7.596, 1.561, -4.864], [-4.557, 1.561, -4.864], [-3.038, 4.38, -4.054], [0.0, 4.38, -4.054], [-6.076, 4.38, -4.054], [-1.519, 4.423, -3.02], [-7.596, 4.423, -3.02], [-4.557, 4.423, -3.02], [-1.519, 1.426, -2.931], [-7.596, 1.426, -2.931], [-4.557, 1.426, -2.931], [0.0, 1.469, -1.897], [-6.076, 1.469, -1.897], [-3.038, 1.469, -1.897], [-1.519, 4.288, -1.087], [-7.596, 4.288, -1.087], [-4.557, 4.288, -1.087], [0.0, 3.079, -1.02], [-6.076, 3.079, -1.02], [-3.038, 3.079, -1.02], [0.0, 5.69, -0.913], [-6.076, 5.69, -0.913], [-3.038, 5.69, -0.913], [-1.519, 4.504, 0.913], [-7.596, 4.504, 0.913], [-4.557, 4.504, 0.913], [-1.519, 1.308, 1.02], [-7.596, 1.308, 1.02], [-4.557, 1.308, 1.02], [0.0, 0.099, 1.087], [-6.076, 0.099, 1.087], [-3.038, 0.099, 1.087], [-1.519, 2.918, 1.897], [-7.596, 2.918, 1.897], [-4.557, 2.918, 1.897], [0.0, 2.961, 2.931], [-6.076, 2.961, 2.931], [-3.038, 2.961, 2.931], [0.0, 5.772, 3.02], [-6.076, 5.772, 3.02], [-3.038, 5.772, 3.02], [-7.596, 0.006, 4.054], [-4.557, 0.006, 4.054], [-1.519, 0.006, 4.054], [0.0, 2.826, 4.864], [-6.076, 2.826, 4.864], [-3.038, 2.826, 4.864], [-7.596, 1.616, 4.931], [-4.557, 1.616, 4.931], [-1.519, 1.616, 4.931], [-7.595, 4.239, 5.07], [-4.557, 4.237, 5.064], [-1.518, 4.237, 5.063], [-9.114, 3.045, 6.906], [-6.075, 3.046, 6.906], [-3.038, 3.049, 6.904], [-9.112, 5.686, 7.013], [-3.038, 5.661, 7.033], [-6.079, 5.684, 7.015], [-4.573, 4.464, 7.009], [-1.504, 4.464, 7.008], [-7.598, 4.467, 7.033], [-3.033, 1.474, 7.88], [-6.063, 1.479, 7.901], [-0.01, 1.478, 7.905], [-4.535, 1.487, 8.984], [-7.593, 1.497, 8.961], [-1.536, 1.484, 8.986], [-4.59, 4.329, 8.949], [-1.485, 4.33, 8.949], [-7.598, 4.341, 8.991], [-3.038, 4.365, 9.861], [-6.083, 4.373, 10.007], [0.005, 4.372, 10.009], [-7.585, 1.477, 10.873], [-4.53, 1.484, 10.916], [-1.557, 1.481, 10.928], [-3.026, 2.914, 11.083], [-6.058, 0.128, 11.007], [-6.059, 2.818, 11.029], [-0.022, 0.135, 11.009], [-3.026, 5.834, 11.054], [-0.02, 2.806, 11.025], [-4.622, 1.459, 12.87], [-7.579, 1.463, 12.886], [-1.495, 1.449, 12.927], [-2.968, 4.419, 12.642], [-9.022, 5.782, 13.045], [-6.114, 2.969, 13.099], [-6.117, 5.767, 13.072], [-9.024, 2.949, 13.058], [-7.574, 4.368, 13.288], [-4.697, 4.374, 13.633], [-1.247, 4.368, 13.646], [-3.078, 1.5, 13.955], [-0.767, 4.363, 15.54], [-4.549, 4.397, 15.581], [-4.812, 1.479, 15.893], [0.025, 1.49, 15.858], [-2.405, 1.199, 16.828], [-6.949, 0.879, 17.013], [-2.546, 4.277, 17.509], [-7.06, 4.149, 17.348], [-4.804, 2.765, 18.261], [-0.174, 2.762, 18.21], [-4.71, 5.655, 18.748], [-0.202, 5.64, 18.66], [-2.455, 1.363, 19.578], [-7.018, 1.358, 19.596], [-2.454, 4.037, 20.159], [-7.049, 4.097, 20.087], [-4.765, 1.909, 21.165], [-0.17, 1.862, 21.087], [-4.767, 4.629, 21.576], [-0.18, 4.576, 21.65], [-2.473, 0.325, 22.294], [-7.028, 0.305, 22.397], [-2.441, 3.242, 23.087], [-7.069, 3.189, 23.1], [-4.782, 1.624, 23.894], [-0.131, 1.681, 23.796], [-4.832, 4.619, 24.302], [-0.196, 4.842, 24.427], [-2.371, 1.157, 25.164], [-7.064, 1.065, 25.482], [-2.528, 4.214, 25.826], [-7.18, 4.093, 25.989]]}, "structure_relaxed_in_r2scan": {"lattice_angstrom": [[0.0, 5.808, 0.0], [-9.115, 0.0, 0.0], [2.845, -0.525, 44.085]], "species": ["Mg", "Ga", "Mg", "Au", "Au", "Mg", "Mg", "Mg", "O", "O", "Ga", "Ga", "O", "O", "Mg", "Mg", "Mg", "Mg", "O", "O", "O", "O", "O", "O", "O", "O", "O", "Ga", "Ga", "Ga", "Ga", "Ga", "Ga", "O", "O", "O", "O", "O", "O", "Ga", "Ga", "Ga", "Ga", "Ga", "Ga", "O", "O", "O", "O", "O", "O", "O", "O", "O", "O", "O", "O", "Ga", "Ga", "Ga", "Ga", "Ga", "Ga", "O", "O", "O", "O", "O", "O", "Ga", "Ga", "Ga", "Ga", "Ga", "Ga", "O", "O", "O", "O", "O", "O", "O", "O", "O", "O", "O", "O", "Ga", "Ga", "Ga", "Ga", "Ga", "Ga", "O", "O", "O", "O", "O", "O", "Ga", "Ga", "Ga", "Ga", "Ga", "Ga", "O", "O", "O", "O", "O", "O", "O", "O", "O", "O", "O", "O", "Ga", "Ga", "Ga", "Ga", "Ga", "Ga", "O", "O", "O", "O", "O", "O", "Ga", "Ga", "Ga", "Ga", "Ga", "Ga", "O", "O", "O", "O", "O", "O", "O", "O", "O", "Mg", "Mg", "Mg", "Mg", "Mg", "O", "O", "O", "Ga", "Mg", "Mg", "Au", "Au", "Mg", "Ga", "Au", "Au", "Mg", "Mg", "Mg", "Mg", "Au", "Au", "Mg", "Mg", "Mg", "Mg", "Au", "Au", "Mg", "Mg", "Mg", "Mg", "Au", "Au", "Mg", "Mg", "Mg", "Mg", "Au", "Au"], "cartesian_positions_angstrom": [[-3.252, 3.373, -17.279], [-7.377, 0.8, -17.446], [-7.672, 3.432, -16.937], [-5.272, 1.925, -16.154], [-1.137, 2.462, -15.944], [-3.039, 0.437, -15.587], [-9.094, 5.606, -15.478], [-5.972, 5.28, -15.248], [-7.655, 4.302, -15.222], [-2.78, 0.151, -13.559], [-4.569, 3.111, -14.025], [-1.434, 1.616, -13.557], [-6.255, -0.006, -13.354], [-0.056, 0.096, -13.443], [-7.612, 4.33, -13.2], [-1.519, 4.491, -13.005], [-7.575, 1.405, -13.016], [-4.505, 5.946, -12.602], [-2.945, 2.952, -12.899], [-0.033, 2.915, -12.829], [-6.135, 2.878, -12.851], [-1.533, 1.604, -10.978], [-7.611, 4.245, -10.998], [-1.532, 4.289, -10.973], [-4.527, 1.498, -11.005], [-7.603, 1.573, -10.97], [-4.528, 4.353, -11.016], [-3.049, 2.895, -10.946], [-0.016, 2.896, -10.873], [-6.043, 2.945, -10.95], [-1.514, 0.049, -9.991], [-7.603, -0.004, -10.009], [-4.55, 0.009, -9.846], [0.004, 0.038, -8.96], [-3.002, 0.058, -8.912], [-6.11, 0.044, -8.931], [-3.049, 2.913, -8.953], [-0.004, 2.902, -8.924], [-6.058, 2.908, -8.97], [-7.582, 2.912, -7.908], [-4.556, 2.918, -7.89], [-1.531, 2.918, -7.893], [0.003, 5.724, -7.038], [-3.024, 5.728, -7.005], [-6.09, 5.728, -7.012], [-4.559, 4.524, -6.984], [-7.595, 4.504, -6.973], [-1.515, 4.508, -6.958], [-7.59, 1.341, -6.877], [-4.562, 1.343, -6.876], [-1.518, 1.341, -6.871], [-3.041, 0.159, -5.034], [0.003, 0.156, -5.042], [-6.075, 0.158, -5.035], [-3.038, 2.77, -4.931], [0.0, 2.77, -4.931], [-6.076, 2.77, -4.931], [-1.519, 1.561, -4.864], [-7.596, 1.561, -4.864], [-4.557, 1.561, -4.864], [-3.038, 4.38, -4.054], [0.0, 4.38, -4.054], [-6.076, 4.38, -4.054], [-1.519, 4.423, -3.02], [-7.596, 4.423, -3.02], [-4.557, 4.423, -3.02], [-1.519, 1.426, -2.931], [-7.596, 1.426, -2.931], [-4.557, 1.426, -2.931], [0.0, 1.469, -1.897], [-6.076, 1.469, -1.897], [-3.038, 1.469, -1.897], [-1.519, 4.288, -1.087], [-7.596, 4.288, -1.087], [-4.557, 4.288, -1.087], [0.0, 3.079, -1.02], [-6.076, 3.079, -1.02], [-3.038, 3.079, -1.02], [0.0, 5.69, -0.913], [-6.076, 5.69, -0.913], [-3.038, 5.69, -0.913], [-1.519, 4.504, 0.913], [-7.596, 4.504, 0.913], [-4.557, 4.504, 0.913], [-1.519, 1.308, 1.02], [-7.596, 1.308, 1.02], [-4.557, 1.308, 1.02], [0.0, 0.099, 1.087], [-6.076, 0.099, 1.087], [-3.038, 0.099, 1.087], [-1.519, 2.918, 1.897], [-7.596, 2.918, 1.897], [-4.557, 2.918, 1.897], [0.0, 2.961, 2.931], [-6.076, 2.961, 2.931], [-3.038, 2.961, 2.931], [0.0, 5.772, 3.02], [-6.076, 5.772, 3.02], [-3.038, 5.772, 3.02], [-7.596, 0.006, 4.054], [-4.557, 0.006, 4.054], [-1.519, 0.006, 4.054], [0.0, 2.826, 4.864], [-6.076, 2.826, 4.864], [-3.038, 2.826, 4.864], [-7.596, 1.616, 4.931], [-4.557, 1.616, 4.931], [-1.519, 1.616, 4.931], [-7.592, 4.231, 5.042], [-4.554, 4.229, 5.033], [-1.514, 4.229, 5.033], [-9.108, 3.046, 6.874], [-6.068, 3.047, 6.875], [-3.03, 3.047, 6.868], [-9.103, 5.692, 6.968], [-3.028, 5.671, 6.972], [-6.069, 5.69, 6.97], [-4.561, 4.468, 7.006], [-1.496, 4.468, 7.006], [-7.588, 4.472, 7.035], [-3.023, 1.469, 7.871], [-6.051, 1.475, 7.901], [-0.0, 1.475, 7.904], [-4.52, 1.485, 8.95], [-7.582, 1.493, 8.929], [-1.529, 1.485, 8.954], [-4.575, 4.338, 8.916], [-1.473, 4.338, 8.918], [-7.587, 4.349, 8.959], [-3.025, 4.371, 9.85], [-6.071, 4.372, 9.992], [0.018, 4.37, 9.999], [-7.567, 1.475, 10.877], [-4.509, 1.476, 10.922], [-1.539, 1.475, 10.937], [-3.012, 2.916, 11.031], [-6.038, 0.136, 10.952], [-6.038, 2.808, 10.968], [-0.004, 0.139, 10.961], [-3.012, 5.837, 11.014], [-0.004, 2.801, 10.975], [-4.596, 1.467, 12.825], [-7.556, 1.467, 12.829], [-1.465, 1.463, 12.864], [-2.961, 4.385, 12.664], [-9.005, 5.788, 13.047], [-6.088, 2.973, 13.079], [-6.092, 5.776, 13.069], [-9.004, 2.951, 13.057], [-7.548, 4.372, 13.175], [-4.693, 4.38, 13.594], [-1.227, 4.37, 13.593], [-3.032, 1.481, 13.981], [-0.806, 4.363, 15.522], [-4.595, 4.41, 15.565], [-4.823, 1.492, 15.864], [-0.039, 1.499, 15.838], [-2.441, 1.166, 16.832], [-6.971, 0.829, 16.884], [-2.57, 4.25, 17.498], [-7.104, 4.12, 17.314], [-4.832, 2.738, 18.251], [-0.221, 2.747, 18.235], [-4.74, 5.641, 18.77], [-0.225, 5.636, 18.667], [-2.474, 1.356, 19.602], [-7.052, 1.331, 19.598], [-2.49, 4.038, 20.184], [-7.071, 4.079, 20.117], [-4.788, 1.889, 21.158], [-0.193, 1.837, 21.131], [-4.778, 4.598, 21.634], [-0.232, 4.58, 21.665], [-2.501, 0.324, 22.342], [-7.053, 0.307, 22.413], [-2.518, 3.24, 23.092], [-7.095, 3.188, 23.194], [-4.813, 1.582, 23.865], [-0.153, 1.697, 23.897], [-4.925, 4.634, 24.401], [-0.198, 4.848, 24.504], [-2.433, 1.211, 25.257], [-7.06, 1.048, 25.56], [-2.588, 4.192, 25.743], [-7.197, 4.073, 26.119]]}}, {"contact_face": "(011)", "contact_strains_percent": [-4.1, -4.4], "area_angstrom2": 52.9, "formula": "Au13Ga52Mg30O84", "electron_barrier_eV": 0.07, "hole_barrier_eV": 4.11, "interface_energy_J_per_m2": -3.4, "k_mesh": [6, 4, 1], "largest_force_eV_per_angstrom": 0.058, "relaxation_settled": true, "thickest_mixed_layer_angstrom": 2.6, "contact_atoms": 43, "contact_atoms_over_3.6_angstrom_from_the_semiconductors": 17, "structure_from_the_learned_potential": {"lattice_angstrom": [[0.0, 5.808, 0.0], [-9.115, 0.0, 0.0], [-2.477, 1.1, 41.724]], "species": ["Mg", "Mg", "Au", "Au", "Au", "Au", "Au", "Ga", "Mg", "Mg", "Mg", "Ga", "O", "O", "O", "Mg", "Mg", "Mg", "Mg", "Ga", "O", "O", "O", "O", "O", "O", "O", "O", "Ga", "O", "Ga", "Ga", "Ga", "Ga", "Ga", "O", "O", "O", "O", "O", "O", "Ga", "Ga", "Ga", "Ga", "Ga", "Ga", "O", "O", "O", "O", "O", "O", "O", "O", "O", "O", "O", "O", "Ga", "Ga", "Ga", "Ga", "Ga", "Ga", "O", "O", "O", "O", "O", "O", "Ga", "Ga", "Ga", "Ga", "Ga", "Ga", "O", "O", "O", "O", "O", "O", "O", "O", "O", "O", "O", "O", "Ga", "Ga", "Ga", "Ga", "Ga", "Ga", "O", "O", "O", "O", "O", "O", "Ga", "Ga", "Ga", "Ga", "Ga", "Ga", "O", "O", "O", "O", "O", "O", "O", "O", "O", "O", "O", "O", "Ga", "Ga", "Ga", "Ga", "Ga", "Ga", "O", "O", "O", "O", "O", "O", "Ga", "Ga", "Ga", "Ga", "Ga", "Ga", "O", "O", "O", "O", "O", "O", "O", "O", "O", "Mg", "Mg", "Mg", "Mg", "Mg", "Mg", "O", "O", "O", "Ga", "Mg", "Au", "Au", "Mg", "Au", "Au", "Mg", "Mg", "Mg", "Mg", "Mg", "Mg", "Mg", "Au", "Au", "Au", "Au", "Mg", "Mg", "Mg", "Mg", "Mg", "Mg"], "cartesian_positions_angstrom": [[-8.635, 3.505, -18.256], [-3.942, 4.593, -18.058], [-3.41, 1.454, -17.942], [-7.895, 0.946, -17.781], [-6.432, 4.359, -17.106], [-1.671, 3.783, -16.608], [-4.265, 2.936, -15.777], [-8.729, 2.372, -15.737], [-5.89, 0.71, -15.659], [-2.812, 0.247, -15.513], [-8.826, 5.278, -15.461], [-6.597, 3.366, -14.736], [-5.875, 0.262, -13.705], [-0.215, 0.068, -13.581], [-2.939, 0.152, -13.483], [-4.496, 1.629, -13.144], [-1.42, 4.304, -13.092], [-4.576, 4.581, -13.09], [-7.642, 1.207, -13.055], [-1.523, 1.396, -12.93], [-5.977, 3.033, -12.938], [-2.945, 2.937, -12.846], [-0.152, 2.712, -12.834], [-7.559, 1.542, -11.067], [-4.572, 1.648, -11.063], [-4.54, 4.355, -11.053], [-1.583, 1.489, -11.011], [-1.499, 4.25, -11.004], [-6.105, 3.004, -10.907], [-7.601, 4.235, -10.948], [-9.054, 2.949, -10.887], [-3.053, 2.968, -10.85], [-4.562, 0.103, -10.002], [-7.584, 0.006, -9.988], [-1.522, 5.771, -9.935], [-6.065, 0.069, -8.985], [-9.103, 0.059, -8.98], [-3.059, 0.054, -8.976], [-6.063, 2.901, -8.97], [-0.007, 2.865, -8.969], [-3.041, 2.908, -8.951], [-7.59, 2.913, -7.901], [-1.514, 2.906, -7.878], [-4.564, 2.925, -7.871], [-6.077, 5.741, -7.031], [-9.107, 5.738, -7.027], [-3.044, 5.737, -7.022], [-7.593, 4.523, -7.034], [-1.516, 4.53, -7.042], [-4.559, 4.527, -7.0], [-7.592, 1.344, -6.908], [-1.521, 1.336, -6.904], [-4.555, 1.344, -6.902], [-3.035, 0.149, -5.068], [0.002, 0.148, -5.072], [-6.08, 0.15, -5.071], [-3.038, 2.77, -4.931], [0.0, 2.77, -4.931], [-6.076, 2.77, -4.931], [-1.519, 1.561, -4.864], [-7.596, 1.561, -4.864], [-4.557, 1.561, -4.864], [-3.038, 4.38, -4.054], [0.0, 4.38, -4.054], [-6.076, 4.38, -4.054], [-1.519, 4.423, -3.02], [-7.596, 4.423, -3.02], [-4.557, 4.423, -3.02], [-1.519, 1.426, -2.931], [-7.596, 1.426, -2.931], [-4.557, 1.426, -2.931], [0.0, 1.469, -1.897], [-6.076, 1.469, -1.897], [-3.038, 1.469, -1.897], [-1.519, 4.288, -1.087], [-7.596, 4.288, -1.087], [-4.557, 4.288, -1.087], [0.0, 3.079, -1.02], [-6.076, 3.079, -1.02], [-3.038, 3.079, -1.02], [0.0, 5.69, -0.913], [-6.076, 5.69, -0.913], [-3.038, 5.69, -0.913], [-1.519, 4.504, 0.913], [-7.596, 4.504, 0.913], [-4.557, 4.504, 0.913], [-1.519, 1.308, 1.02], [-7.596, 1.308, 1.02], [-4.557, 1.308, 1.02], [0.0, 0.099, 1.087], [-6.076, 0.099, 1.087], [-3.038, 0.099, 1.087], [-1.519, 2.918, 1.897], [-7.596, 2.918, 1.897], [-4.557, 2.918, 1.897], [0.0, 2.961, 2.931], [-6.076, 2.961, 2.931], [-3.038, 2.961, 2.931], [0.0, 5.772, 3.02], [-6.076, 5.772, 3.02], [-3.038, 5.772, 3.02], [-7.596, 0.006, 4.054], [-4.557, 0.006, 4.054], [-1.519, 0.006, 4.054], [0.0, 2.826, 4.864], [-6.076, 2.826, 4.864], [-3.038, 2.826, 4.864], [-7.596, 1.616, 4.931], [-4.557, 1.616, 4.931], [-1.519, 1.616, 4.931], [-7.594, 4.236, 5.067], [-4.557, 4.236, 5.069], [-1.52, 4.235, 5.066], [-0.002, 3.048, 6.899], [-3.035, 3.047, 6.903], [-6.078, 3.048, 6.903], [-0.002, 5.666, 7.007], [-3.037, 5.665, 7.015], [-6.079, 5.664, 7.018], [-7.599, 4.456, 7.027], [-4.558, 4.457, 7.029], [-1.52, 4.456, 7.027], [-0.002, 1.469, 7.868], [-6.081, 1.47, 7.874], [-3.029, 1.47, 7.876], [-4.555, 1.485, 8.937], [-7.604, 1.484, 8.946], [-1.51, 1.482, 8.954], [-7.602, 4.332, 8.982], [-4.554, 4.33, 8.982], [-1.516, 4.332, 8.984], [-6.077, 4.363, 9.979], [-3.037, 4.362, 9.988], [-0.001, 4.368, 9.992], [-4.556, 1.47, 10.846], [-7.601, 1.469, 10.864], [-1.515, 1.461, 10.879], [-6.089, 0.128, 10.978], [-3.027, 0.119, 10.999], [-6.089, 2.802, 11.001], [-3.025, 2.799, 11.01], [0.0, 0.105, 11.041], [-0.002, 2.822, 11.046], [-4.56, 1.455, 12.859], [-7.593, 1.468, 12.887], [-1.512, 1.453, 12.905], [-6.017, 5.793, 13.015], [-6.027, 2.941, 13.049], [-3.11, 5.788, 13.055], [-3.107, 2.921, 13.059], [-9.092, 2.924, 13.105], [-9.099, 5.824, 13.137], [-4.567, 4.358, 13.249], [-1.549, 4.356, 13.493], [-7.562, 4.39, 13.512], [-1.933, 4.273, 15.416], [-7.138, 4.454, 15.466], [-6.89, 1.606, 15.757], [-2.027, 1.554, 15.815], [-4.459, 2.29, 16.554], [-0.147, 5.443, 16.86], [-4.735, 5.208, 16.812], [-9.004, 2.658, 17.012], [-2.493, 4.076, 18.07], [-6.981, 0.582, 18.151], [-6.442, 3.525, 18.466], [-1.937, 1.123, 18.538], [-4.527, 5.663, 19.502], [-9.111, 4.762, 19.523], [-4.148, 2.52, 19.532], [-8.652, 2.118, 19.733], [-6.793, 4.992, 20.876], [-2.288, 5.41, 20.904], [-6.279, 1.831, 21.127], [-1.857, 2.647, 21.129], [-4.492, 4.04, 22.002], [-9.013, 0.549, 22.04], [-8.302, 3.446, 22.737], [-3.704, 1.148, 23.133]]}, "structure_relaxed_in_r2scan": {"lattice_angstrom": [[0.0, 5.808, 0.0], [-9.115, 0.0, 0.0], [-2.479, 0.975, 41.858]], "species": ["Mg", "Mg", "Au", "Au", "Au", "Au", "Au", "Ga", "Mg", "Mg", "Mg", "Ga", "O", "O", "O", "Mg", "Mg", "Mg", "Mg", "Ga", "O", "O", "O", "O", "O", "O", "O", "O", "Ga", "O", "Ga", "Ga", "Ga", "Ga", "Ga", "O", "O", "O", "O", "O", "O", "Ga", "Ga", "Ga", "Ga", "Ga", "Ga", "O", "O", "O", "O", "O", "O", "O", "O", "O", "O", "O", "O", "Ga", "Ga", "Ga", "Ga", "Ga", "Ga", "O", "O", "O", "O", "O", "O", "Ga", "Ga", "Ga", "Ga", "Ga", "Ga", "O", "O", "O", "O", "O", "O", "O", "O", "O", "O", "O", "O", "Ga", "Ga", "Ga", "Ga", "Ga", "Ga", "O", "O", "O", "O", "O", "O", "Ga", "Ga", "Ga", "Ga", "Ga", "Ga", "O", "O", "O", "O", "O", "O", "O", "O", "O", "O", "O", "O", "Ga", "Ga", "Ga", "Ga", "Ga", "Ga", "O", "O", "O", "O", "O", "O", "Ga", "Ga", "Ga", "Ga", "Ga", "Ga", "O", "O", "O", "O", "O", "O", "O", "O", "O", "Mg", "Mg", "Mg", "Mg", "Mg", "Mg", "O", "O", "O", "Ga", "Mg", "Au", "Au", "Mg", "Au", "Au", "Mg", "Mg", "Mg", "Mg", "Mg", "Mg", "Mg", "Au", "Au", "Au", "Au", "Mg", "Mg", "Mg", "Mg", "Mg", "Mg"], "cartesian_positions_angstrom": [[-8.706, 3.534, -18.237], [-3.953, 4.644, -18.041], [-3.495, 1.574, -18.093], [-7.855, 1.033, -17.793], [-6.466, 4.38, -17.132], [-1.73, 3.89, -16.547], [-4.352, 2.848, -15.79], [-8.95, 2.289, -15.638], [-5.862, 0.591, -15.563], [-2.706, 0.535, -15.557], [-8.824, 5.31, -15.411], [-6.66, 3.253, -14.769], [-5.844, 0.22, -13.603], [-0.146, 0.013, -13.45], [-2.892, 0.179, -13.496], [-4.47, 1.607, -13.139], [-1.428, 4.299, -13.098], [-4.573, 4.526, -13.112], [-7.59, 1.17, -13.01], [-1.462, 1.373, -12.956], [-5.985, 2.987, -12.885], [-2.961, 2.963, -12.813], [-0.143, 2.721, -12.778], [-7.56, 1.534, -11.009], [-4.554, 1.644, -11.012], [-4.536, 4.348, -11.018], [-1.58, 1.489, -10.991], [-1.499, 4.244, -10.956], [-6.098, 2.995, -10.937], [-7.598, 4.215, -10.869], [-9.054, 2.947, -10.885], [-3.045, 2.962, -10.863], [-4.559, 0.093, -9.998], [-7.587, -0.001, -9.968], [-1.526, 5.779, -9.936], [-6.06, 0.062, -8.952], [-9.112, 0.046, -8.944], [-3.056, 0.049, -8.943], [-6.057, 2.902, -8.945], [-0.006, 2.86, -8.934], [-3.035, 2.91, -8.925], [-7.583, 2.915, -7.907], [-1.514, 2.91, -7.874], [-4.56, 2.924, -7.878], [-6.073, 5.733, -7.03], [-9.108, 5.731, -7.025], [-3.043, 5.73, -7.021], [-7.591, 4.514, -6.989], [-1.517, 4.519, -6.982], [-4.558, 4.517, -6.956], [-7.592, 1.342, -6.877], [-1.522, 1.336, -6.869], [-4.553, 1.343, -6.87], [-3.036, 0.158, -5.035], [0.003, 0.156, -5.04], [-6.079, 0.158, -5.038], [-3.038, 2.77, -4.931], [0.0, 2.77, -4.931], [-6.076, 2.77, -4.931], [-1.519, 1.561, -4.864], [-7.596, 1.561, -4.864], [-4.557, 1.561, -4.864], [-3.038, 4.38, -4.054], [0.0, 4.38, -4.054], [-6.076, 4.38, -4.054], [-1.519, 4.423, -3.02], [-7.596, 4.423, -3.02], [-4.557, 4.423, -3.02], [-1.519, 1.426, -2.931], [-7.596, 1.426, -2.931], [-4.557, 1.426, -2.931], [0.0, 1.469, -1.897], [-6.076, 1.469, -1.897], [-3.038, 1.469, -1.897], [-1.519, 4.288, -1.087], [-7.596, 4.288, -1.087], [-4.557, 4.288, -1.087], [0.0, 3.079, -1.02], [-6.076, 3.079, -1.02], [-3.038, 3.079, -1.02], [0.0, 5.69, -0.913], [-6.076, 5.69, -0.913], [-3.038, 5.69, -0.913], [-1.519, 4.504, 0.913], [-7.596, 4.504, 0.913], [-4.557, 4.504, 0.913], [-1.519, 1.308, 1.02], [-7.596, 1.308, 1.02], [-4.557, 1.308, 1.02], [0.0, 0.099, 1.087], [-6.076, 0.099, 1.087], [-3.038, 0.099, 1.087], [-1.519, 2.918, 1.897], [-7.596, 2.918, 1.897], [-4.557, 2.918, 1.897], [0.0, 2.961, 2.931], [-6.076, 2.961, 2.931], [-3.038, 2.961, 2.931], [0.0, 5.772, 3.02], [-6.076, 5.772, 3.02], [-3.038, 5.772, 3.02], [-7.596, 0.006, 4.054], [-4.557, 0.006, 4.054], [-1.519, 0.006, 4.054], [0.0, 2.826, 4.864], [-6.076, 2.826, 4.864], [-3.038, 2.826, 4.864], [-7.596, 1.616, 4.931], [-4.557, 1.616, 4.931], [-1.519, 1.616, 4.931], [-7.593, 4.228, 5.037], [-4.555, 4.228, 5.04], [-1.519, 4.228, 5.037], [0.002, 3.045, 6.869], [-3.033, 3.044, 6.874], [-6.074, 3.045, 6.874], [0.004, 5.67, 6.96], [-3.032, 5.672, 6.968], [-6.072, 5.671, 6.97], [-7.592, 4.459, 7.024], [-4.552, 4.46, 7.028], [-1.516, 4.459, 7.025], [0.004, 1.463, 7.864], [-6.076, 1.464, 7.874], [-3.025, 1.464, 7.876], [-4.55, 1.484, 8.912], [-7.599, 1.483, 8.916], [-1.504, 1.481, 8.923], [-7.592, 4.339, 8.948], [-4.548, 4.338, 8.953], [-1.512, 4.34, 8.95], [-6.069, 4.362, 9.973], [-3.031, 4.362, 9.981], [0.006, 4.367, 9.972], [-4.548, 1.47, 10.851], [-7.592, 1.468, 10.867], [-1.504, 1.461, 10.882], [-6.082, 0.132, 10.934], [-3.015, 0.126, 10.952], [-6.083, 2.799, 10.958], [-3.013, 2.796, 10.963], [0.01, 0.107, 10.989], [0.008, 2.824, 10.998], [-4.551, 1.456, 12.806], [-7.588, 1.468, 12.826], [-1.496, 1.456, 12.841], [-6.009, 5.791, 13.01], [-6.021, 2.942, 13.054], [-3.097, 5.79, 13.05], [-3.095, 2.927, 13.048], [-9.073, 2.929, 13.092], [-9.084, 5.822, 13.12], [-4.552, 4.362, 13.144], [-1.528, 4.365, 13.448], [-7.552, 4.396, 13.464], [-1.902, 4.229, 15.403], [-7.133, 4.46, 15.458], [-6.888, 1.622, 15.773], [-2.106, 1.581, 15.78], [-4.488, 2.392, 16.483], [-0.143, 5.419, 16.869], [-4.678, 5.259, 16.78], [-9.025, 2.62, 17.004], [-2.479, 4.038, 18.132], [-6.993, 0.593, 18.202], [-6.495, 3.537, 18.461], [-1.977, 1.088, 18.538], [-4.515, 5.625, 19.521], [-9.149, 4.782, 19.582], [-4.227, 2.501, 19.498], [-8.723, 2.119, 19.768], [-6.794, 4.99, 20.886], [-2.298, 5.41, 21.021], [-6.282, 1.795, 21.166], [-1.933, 2.594, 21.173], [-4.528, 4.029, 22.023], [-9.028, 0.539, 22.137], [-8.364, 3.449, 22.688], [-3.693, 1.138, 23.289]]}}, {"contact_face": "(100)", "contact_strains_percent": [0.9, -6.6], "area_angstrom2": 70.6, "formula": "Au16Ga70Mg38O110", "electron_barrier_eV": 0.01, "hole_barrier_eV": 4.17, "interface_energy_J_per_m2": -2.52, "k_mesh": [4, 4, 1], "largest_force_eV_per_angstrom": 0.096, "relaxation_settled": true, "thickest_mixed_layer_angstrom": 3.3, "contact_atoms": 54, "contact_atoms_over_3.6_angstrom_from_the_semiconductors": 19, "structure_from_the_learned_potential": {"lattice_angstrom": [[6.077, 5.808, 0.0], [-6.077, 5.808, 0.0], [0.44, -3.622, 41.235]], "species": ["Mg", "Mg", "Mg", "Ga", "Au", "Au", "Au", "Mg", "Ga", "Au", "O", "Mg", "Mg", "Mg", "Mg", "Mg", "Ga", "Mg", "Mg", "O", "O", "O", "O", "O", "O", "O", "O", "O", "O", "O", "O", "O", "Ga", "Ga", "Ga", "Ga", "Ga", "Ga", "Ga", "Ga", "O", "O", "O", "O", "O", "O", "O", "O", "Ga", "Ga", "Ga", "Ga", "Ga", "Ga", "Ga", "Ga", "O", "O", "O", "O", "O", "O", "O", "O", "O", "O", "O", "O", "O", "O", "O", "O", "Ga", "Ga", "Ga", "Ga", "Ga", "Ga", "Ga", "Ga", "O", "O", "O", "O", "O", "O", "O", "O", "Ga", "Ga", "Ga", "Ga", "Ga", "Ga", "Ga", "Ga", "O", "O", "O", "O", "O", "O", "O", "O", "O", "O", "O", "O", "O", "O", "O", "O", "Ga", "Ga", "Ga", "Ga", "Ga", "Ga", "Ga", "Ga", "O", "O", "O", "O", "O", "O", "O", "O", "Ga", "Ga", "Ga", "Ga", "Ga", "Ga", "Ga", "Ga", "O", "O", "O", "O", "O", "O", "O", "O", "O", "O", "O", "O", "O", "O", "O", "Ga", "O", "Ga", "Ga", "Ga", "Ga", "Ga", "Ga", "Ga", "O", "O", "O", "O", "O", "O", "O", "O", "Ga", "Ga", "Ga", "Ga", "Ga", "Ga", "Ga", "Ga", "O", "O", "O", "O", "O", "O", "O", "O", "Mg", "O", "O", "O", "O", "Ga", "Mg", "Mg", "Mg", "Mg", "Mg", "O", "O", "O", "O", "Mg", "Mg", "Ga", "Ga", "Mg", "Au", "Au", "Au", "Au", "Mg", "Mg", "Mg", "Mg", "Mg", "Mg", "Au", "Au", "Au", "Au", "Mg", "Mg", "Mg", "Mg", "Mg", "Mg", "Mg", "Mg", "Au", "Au", "Au", "Au", "Mg", "Mg", "Mg", "Mg"], "cartesian_positions_angstrom": [[-1.144, 4.602, -16.903], [1.445, 2.204, -16.82], [2.176, 8.527, -16.215], [-1.743, 7.202, -15.997], [-3.716, 5.42, -16.176], [3.748, 3.867, -16.068], [-1.248, 2.181, -15.785], [-0.164, 11.351, -15.439], [3.041, 6.06, -14.892], [0.299, 6.074, -14.845], [-6.04, 5.764, -13.386], [-1.646, 4.35, -13.278], [1.507, 4.229, -13.174], [-1.447, 10.108, -13.113], [-1.357, 1.467, -13.082], [-1.647, 7.247, -13.092], [1.487, 7.402, -13.057], [-4.508, 7.183, -13.073], [-4.512, 4.464, -13.016], [-3.035, 5.809, -13.099], [0.014, 2.927, -12.901], [3.04, 2.934, -12.882], [2.968, 8.707, -12.849], [0.051, 8.74, -12.837], [1.523, 4.295, -11.078], [1.521, 7.363, -11.062], [-1.53, 1.571, -11.055], [-1.5, 4.26, -11.066], [-1.529, 10.094, -11.039], [-1.489, 7.404, -11.04], [1.503, 1.602, -11.016], [1.51, 10.054, -10.954], [0.002, 2.944, -10.88], [3.031, 2.926, -10.871], [-3.014, 2.95, -10.844], [-0.016, 8.755, -10.824], [-1.519, 5.827, -10.037], [1.519, 5.808, -9.998], [4.558, 5.84, -9.996], [-4.552, 5.846, -9.988], [-0.006, 5.856, -9.014], [-3.021, 5.863, -9.008], [3.036, 5.862, -9.001], [-0.003, 0.057, -8.994], [-0.002, 2.913, -8.966], [3.037, 2.914, -8.963], [-3.032, 2.887, -8.949], [-0.002, 8.698, -8.934], [1.516, 2.92, -7.883], [-1.51, 2.921, -7.872], [-1.528, 8.726, -7.868], [1.525, 8.728, -7.867], [-0.002, 5.744, -7.038], [-3.033, 5.747, -7.037], [3.037, 5.744, -7.031], [-0.001, 11.552, -7.032], [1.518, 4.535, -7.037], [-1.517, 4.533, -7.025], [-4.552, 4.54, -7.036], [4.554, 4.535, -7.029], [-4.555, 7.151, -6.92], [4.559, 7.149, -6.912], [1.52, 7.146, -6.914], [-1.52, 7.147, -6.911], [-3.04, 5.958, -5.079], [0.003, 0.15, -5.079], [0.001, 5.957, -5.08], [3.039, 5.958, -5.077], [-3.038, 8.578, -4.931], [0.0, 2.77, -4.931], [0.0, 8.578, -4.931], [3.038, 8.578, -4.931], [-1.519, 7.369, -4.864], [1.519, 1.561, -4.864], [1.519, 7.369, -4.864], [-1.519, 1.561, -4.864], [-3.038, 4.38, -4.054], [0.0, 10.188, -4.054], [0.0, 4.38, -4.054], [3.038, 4.38, -4.054], [-1.519, 4.423, -3.02], [-4.557, 4.423, -3.02], [1.519, 4.423, -3.02], [4.557, 4.423, -3.02], [-1.519, 7.234, -2.931], [-4.557, 7.234, -2.931], [1.519, 7.234, -2.931], [4.557, 7.234, -2.931], [0.0, 7.276, -1.897], [-3.038, 7.276, -1.897], [3.038, 7.276, -1.897], [0.0, 1.469, -1.897], [-1.519, 4.288, -1.087], [1.519, 10.096, -1.087], [1.519, 4.288, -1.087], [-1.519, 10.096, -1.087], [0.0, 3.079, -1.02], [-3.038, 3.079, -1.02], [3.038, 3.079, -1.02], [0.0, 8.886, -1.02], [0.0, 5.69, -0.913], [-3.038, 5.69, -0.913], [3.038, 5.69, -0.913], [0.0, 11.498, -0.913], [-1.519, 4.504, 0.913], [-4.557, 4.504, 0.913], [1.519, 4.504, 0.913], [4.557, 4.504, 0.913], [-1.519, 7.116, 1.02], [-4.557, 7.116, 1.02], [1.519, 7.116, 1.02], [4.557, 7.116, 1.02], [0.0, 5.907, 1.087], [-3.038, 5.907, 1.087], [3.038, 5.907, 1.087], [0.0, 0.099, 1.087], [-1.519, 2.918, 1.897], [1.519, 8.726, 1.897], [1.519, 2.918, 1.897], [-1.519, 8.726, 1.897], [0.0, 2.961, 2.931], [-3.038, 2.961, 2.931], [3.038, 2.961, 2.931], [0.0, 8.769, 2.931], [0.0, 5.772, 3.02], [-3.038, 5.772, 3.02], [3.038, 5.772, 3.02], [0.0, 11.58, 3.02], [1.519, 5.814, 4.054], [-1.519, 5.814, 4.054], [4.557, 5.814, 4.054], [-4.557, 5.814, 4.054], [0.0, 2.826, 4.864], [3.038, 8.634, 4.864], [-3.038, 8.634, 4.864], [0.0, 8.634, 4.864], [1.519, 1.616, 4.931], [-1.519, 1.616, 4.931], [-1.519, 7.424, 4.931], [1.519, 7.424, 4.931], [1.521, 4.238, 5.078], [-1.526, 4.237, 5.074], [-1.522, 10.047, 5.081], [1.526, 10.047, 5.076], [-0.013, 8.856, 6.907], [0.02, 3.042, 6.913], [-3.041, 3.049, 6.938], [3.036, 3.054, 6.924], [0.013, 5.682, 7.007], [-0.014, 11.499, 7.014], [3.041, 5.671, 7.05], [-1.494, 4.46, 6.998], [-3.045, 5.645, 7.112], [-4.591, 4.462, 7.01], [1.523, 4.461, 7.037], [4.557, 4.464, 7.042], [3.054, 7.28, 7.91], [-3.056, 7.298, 7.902], [0.002, 7.283, 7.886], [-0.001, 1.477, 7.914], [-1.438, 4.295, 8.929], [1.421, 10.129, 8.962], [-1.522, 7.294, 8.965], [1.514, 7.295, 8.984], [-1.509, 1.492, 9.01], [-4.562, 7.284, 9.01], [-1.514, 10.168, 9.022], [1.534, 4.365, 9.018], [-3.036, 4.377, 9.726], [0.02, 4.346, 10.022], [-0.028, 10.217, 10.071], [3.048, 4.425, 10.025], [-1.556, 7.238, 10.868], [1.517, 7.288, 10.884], [-4.504, 7.203, 10.947], [-1.502, 1.553, 10.957], [3.045, 8.691, 10.939], [-3.05, 5.786, 10.989], [-0.076, 5.911, 11.018], [-0.038, 8.651, 11.105], [-3.038, 8.623, 11.008], [0.032, 2.83, 11.116], [0.001, 0.151, 11.121], [3.078, 5.988, 11.092], [-3.165, 4.188, 12.383], [1.371, 7.222, 12.803], [1.692, 1.444, 12.968], [-1.527, 7.387, 12.878], [-1.412, 1.612, 13.072], [0.037, 8.558, 13.177], [0.277, 2.854, 13.16], [-0.109, 5.752, 13.079], [-2.968, 8.946, 12.995], [3.023, 6.078, 13.211], [-6.086, 5.81, 13.215], [1.244, 10.037, 13.366], [1.509, 4.462, 13.374], [-1.649, 10.364, 13.59], [-1.755, 4.576, 13.643], [-1.912, 2.818, 14.749], [-2.845, 6.306, 14.191], [1.562, 4.756, 15.378], [1.283, 9.317, 15.39], [-1.46, 10.21, 15.592], [-0.599, 7.487, 15.726], [0.454, 2.664, 16.087], [-5.086, 5.823, 16.325], [2.432, 7.068, 16.131], [-3.008, 7.595, 17.076], [-0.705, 4.948, 17.045], [-3.667, 3.924, 17.817], [-1.291, 1.328, 17.634], [-0.027, 7.64, 18.361], [2.702, 4.928, 17.958], [-2.076, 5.938, 19.178], [0.883, 3.037, 18.907], [2.511, 7.352, 19.334], [-0.688, 10.277, 18.487], [-1.685, 3.363, 19.988], [-4.808, 6.272, 19.427], [0.855, 5.314, 20.274], [-2.581, 8.641, 20.149], [1.042, 9.389, 20.642], [4.455, 5.873, 20.774], [-2.661, 5.642, 21.866], [0.593, 2.543, 21.626], [-0.501, 7.266, 21.443], [2.497, 4.37, 22.348], [-1.84, 3.128, 22.694], [-5.293, 5.77, 22.276], [2.14, 7.179, 22.462], [-1.003, 9.426, 22.946], [-0.02, 5.238, 23.325], [-3.789, 7.704, 23.935]]}, "structure_relaxed_in_r2scan": {"lattice_angstrom": [[6.077, 5.808, 0.0], [-6.077, 5.808, 0.0], [0.383, -3.63, 41.274]], "species": ["Mg", "Mg", "Mg", "Ga", "Au", "Au", "Au", "Mg", "Ga", "Au", "O", "Mg", "Mg", "Mg", "Mg", "Mg", "Ga", "Mg", "Mg", "O", "O", "O", "O", "O", "O", "O", "O", "O", "O", "O", "O", "O", "Ga", "Ga", "Ga", "Ga", "Ga", "Ga", "Ga", "Ga", "O", "O", "O", "O", "O", "O", "O", "O", "Ga", "Ga", "Ga", "Ga", "Ga", "Ga", "Ga", "Ga", "O", "O", "O", "O", "O", "O", "O", "O", "O", "O", "O", "O", "O", "O", "O", "O", "Ga", "Ga", "Ga", "Ga", "Ga", "Ga", "Ga", "Ga", "O", "O", "O", "O", "O", "O", "O", "O", "Ga", "Ga", "Ga", "Ga", "Ga", "Ga", "Ga", "Ga", "O", "O", "O", "O", "O", "O", "O", "O", "O", "O", "O", "O", "O", "O", "O", "O", "Ga", "Ga", "Ga", "Ga", "Ga", "Ga", "Ga", "Ga", "O", "O", "O", "O", "O", "O", "O", "O", "Ga", "Ga", "Ga", "Ga", "Ga", "Ga", "Ga", "Ga", "O", "O", "O", "O", "O", "O", "O", "O", "O", "O", "O", "O", "O", "O", "O", "Ga", "O", "Ga", "Ga", "Ga", "Ga", "Ga", "Ga", "Ga", "O", "O", "O", "O", "O", "O", "O", "O", "Ga", "Ga", "Ga", "Ga", "Ga", "Ga", "Ga", "Ga", "O", "O", "O", "O", "O", "O", "O", "O", "Mg", "O", "O", "O", "O", "Ga", "Mg", "Mg", "Mg", "Mg", "Mg", "O", "O", "O", "O", "Mg", "Mg", "Ga", "Ga", "Mg", "Au", "Au", "Au", "Au", "Mg", "Mg", "Mg", "Mg", "Mg", "Mg", "Au", "Au", "Au", "Au", "Mg", "Mg", "Mg", "Mg", "Mg", "Mg", "Mg", "Mg", "Au", "Au", "Au", "Au", "Mg", "Mg", "Mg", "Mg"], "cartesian_positions_angstrom": [[-1.198, 4.588, -16.989], [1.485, 2.119, -16.905], [2.217, 8.51, -16.189], [-1.808, 7.182, -16.006], [-3.719, 5.369, -16.129], [3.782, 3.871, -16.088], [-1.217, 2.201, -15.792], [-0.143, 11.384, -15.411], [3.052, 6.026, -14.86], [0.236, 6.033, -14.874], [-6.045, 5.767, -13.338], [-1.694, 4.342, -13.466], [1.492, 4.26, -13.159], [-1.443, 10.113, -13.09], [-1.374, 1.482, -13.071], [-1.64, 7.237, -13.062], [1.494, 7.361, -13.107], [-4.514, 7.184, -13.049], [-4.517, 4.458, -12.998], [-3.037, 5.81, -13.046], [0.023, 2.919, -12.859], [3.037, 2.936, -12.834], [2.976, 8.722, -12.812], [0.043, 8.739, -12.798], [1.524, 4.296, -11.024], [1.526, 7.391, -11.01], [-1.525, 1.575, -11.012], [-1.5, 4.247, -10.98], [-1.527, 10.089, -10.99], [-1.495, 7.412, -10.981], [1.503, 1.61, -10.967], [1.506, 10.066, -10.913], [-0.005, 2.957, -10.889], [3.03, 2.932, -10.868], [-3.011, 2.962, -10.854], [-0.003, 8.747, -10.827], [-1.521, 5.824, -10.019], [1.518, 5.831, -9.993], [4.557, 5.843, -9.986], [-4.554, 5.854, -9.974], [-0.002, 5.862, -8.976], [-3.026, 5.867, -8.968], [3.034, 5.86, -8.967], [-0.006, 0.056, -8.959], [0.002, 2.912, -8.933], [3.037, 2.92, -8.929], [-3.033, 2.895, -8.919], [-0.001, 8.711, -8.904], [1.516, 2.926, -7.878], [-1.51, 2.926, -7.874], [-1.527, 8.732, -7.866], [1.526, 8.735, -7.866], [-0.0, 5.741, -7.039], [-3.033, 5.742, -7.034], [3.037, 5.741, -7.031], [-0.001, 11.548, -7.03], [1.518, 4.53, -6.984], [-1.517, 4.529, -6.98], [-4.554, 4.534, -6.982], [4.555, 4.53, -6.977], [-4.556, 7.154, -6.882], [4.559, 7.153, -6.878], [1.52, 7.151, -6.878], [-1.521, 7.152, -6.877], [-3.039, 5.965, -5.045], [0.001, 0.157, -5.045], [0.0, 5.965, -5.047], [3.038, 5.965, -5.044], [-3.038, 8.578, -4.931], [0.0, 2.77, -4.931], [0.0, 8.578, -4.931], [3.038, 8.578, -4.931], [-1.519, 7.369, -4.864], [1.519, 1.561, -4.864], [1.519, 7.369, -4.864], [-1.519, 1.561, -4.864], [-3.038, 4.38, -4.054], [0.0, 10.188, -4.054], [0.0, 4.38, -4.054], [3.038, 4.38, -4.054], [-1.519, 4.423, -3.02], [-4.557, 4.423, -3.02], [1.519, 4.423, -3.02], [4.557, 4.423, -3.02], [-1.519, 7.234, -2.931], [-4.557, 7.234, -2.931], [1.519, 7.234, -2.931], [4.557, 7.234, -2.931], [0.0, 7.276, -1.897], [-3.038, 7.276, -1.897], [3.038, 7.276, -1.897], [0.0, 1.469, -1.897], [-1.519, 4.288, -1.087], [1.519, 10.096, -1.087], [1.519, 4.288, -1.087], [-1.519, 10.096, -1.087], [0.0, 3.079, -1.02], [-3.038, 3.079, -1.02], [3.038, 3.079, -1.02], [0.0, 8.886, -1.02], [0.0, 5.69, -0.913], [-3.038, 5.69, -0.913], [3.038, 5.69, -0.913], [0.0, 11.498, -0.913], [-1.519, 4.504, 0.913], [-4.557, 4.504, 0.913], [1.519, 4.504, 0.913], [4.557, 4.504, 0.913], [-1.519, 7.116, 1.02], [-4.557, 7.116, 1.02], [1.519, 7.116, 1.02], [4.557, 7.116, 1.02], [0.0, 5.907, 1.087], [-3.038, 5.907, 1.087], [3.038, 5.907, 1.087], [0.0, 0.099, 1.087], [-1.519, 2.918, 1.897], [1.519, 8.726, 1.897], [1.519, 2.918, 1.897], [-1.519, 8.726, 1.897], [0.0, 2.961, 2.931], [-3.038, 2.961, 2.931], [3.038, 2.961, 2.931], [0.0, 8.769, 2.931], [0.0, 5.772, 3.02], [-3.038, 5.772, 3.02], [3.038, 5.772, 3.02], [0.0, 11.58, 3.02], [1.519, 5.814, 4.054], [-1.519, 5.814, 4.054], [4.557, 5.814, 4.054], [-4.557, 5.814, 4.054], [0.0, 2.826, 4.864], [3.038, 8.634, 4.864], [-3.038, 8.634, 4.864], [0.0, 8.634, 4.864], [1.519, 1.616, 4.931], [-1.519, 1.616, 4.931], [-1.519, 7.424, 4.931], [1.519, 7.424, 4.931], [1.521, 4.23, 5.04], [-1.521, 4.23, 5.036], [-1.519, 10.038, 5.043], [1.521, 10.039, 5.038], [-0.012, 8.86, 6.873], [0.02, 3.046, 6.873], [-3.039, 3.051, 6.881], [3.035, 3.058, 6.88], [0.017, 5.693, 6.951], [-0.012, 11.512, 6.96], [3.046, 5.684, 6.978], [-1.494, 4.475, 6.989], [-3.044, 5.666, 7.012], [-4.587, 4.475, 7.001], [1.527, 4.472, 7.034], [4.559, 4.474, 7.042], [3.058, 7.28, 7.892], [-3.06, 7.294, 7.886], [0.001, 7.282, 7.888], [0.001, 1.476, 7.913], [-1.443, 4.313, 8.89], [1.447, 10.168, 8.918], [-1.536, 7.275, 8.916], [1.528, 7.282, 8.932], [-1.512, 1.512, 8.97], [-4.556, 7.292, 8.976], [-1.52, 10.202, 8.979], [1.538, 4.367, 8.975], [-3.026, 4.396, 9.734], [0.022, 4.344, 9.996], [-0.017, 10.211, 10.044], [3.048, 4.442, 10.01], [-1.518, 7.289, 10.866], [1.495, 7.328, 10.876], [-4.496, 7.203, 10.959], [-1.512, 1.562, 10.964], [3.047, 8.708, 10.904], [-3.033, 5.815, 10.957], [-0.074, 5.9, 10.974], [-0.026, 8.586, 10.893], [-3.026, 8.646, 10.976], [0.039, 2.834, 11.072], [-0.023, 0.174, 11.038], [3.064, 6.005, 11.045], [-3.197, 4.193, 12.383], [1.367, 7.215, 12.782], [1.692, 1.458, 12.928], [-1.476, 7.43, 12.851], [-1.433, 1.61, 13.0], [0.117, 8.524, 13.433], [0.264, 2.854, 13.147], [-0.12, 5.757, 13.029], [-2.951, 8.949, 12.985], [2.997, 6.069, 13.189], [-6.142, 5.789, 13.154], [1.126, 10.063, 13.089], [1.489, 4.469, 13.341], [-1.704, 10.4, 13.619], [-1.764, 4.583, 13.61], [-1.939, 2.822, 14.738], [-2.809, 6.329, 14.201], [1.535, 4.721, 15.354], [1.274, 9.176, 15.651], [-1.476, 10.205, 15.602], [-0.636, 7.392, 15.813], [0.45, 2.595, 16.014], [-5.089, 5.76, 16.359], [2.481, 6.966, 16.156], [-3.044, 7.59, 17.117], [-0.618, 4.889, 17.19], [-3.625, 3.948, 17.936], [-1.273, 1.316, 17.658], [-0.021, 7.639, 18.459], [2.721, 4.928, 18.006], [-2.137, 5.935, 19.214], [0.885, 3.037, 18.886], [2.543, 7.354, 19.376], [-0.716, 10.257, 18.565], [-1.65, 3.366, 20.001], [-4.853, 6.275, 19.438], [0.939, 5.269, 20.317], [-2.577, 8.647, 20.17], [1.139, 9.394, 20.715], [4.455, 5.848, 20.807], [-2.651, 5.703, 21.93], [0.572, 2.537, 21.64], [-0.456, 7.252, 21.367], [2.499, 4.317, 22.4], [-1.894, 3.146, 22.674], [-5.292, 5.779, 22.309], [2.15, 7.122, 22.46], [-1.025, 9.337, 22.968], [-0.022, 5.214, 23.329], [-3.892, 7.701, 24.013]]}}], "notes_on_the_results": {"notes": ["in cells 1, 2 and 3 one or more of the contact's atoms have at least four O neighbours, as in their oxide, which the mixed layer's thickness can miss; the barrier is that of this reacted interface", "in cells 1 and 2 the two interfaces together hold much more O than the semiconductor's formula gives, as the search could add and remove atoms; a real contact with less O to draw on could have another barrier", "at electron barriers under 0.31 eV the Fermi level is inside r²SCAN's own conduction band, whose electrons may hold the barrier up", "in all of its cells the two crystals have mixed, so the interface isn't abrupt: the barrier there is that of the mixed layer found, and not of the contact's own crystal and face, and the interface energy includes the heat of that reaction, as far as this thin cell and short search let it go", "the search could add or remove atoms at the chemical potentials given, as if from a reservoir, and the interface energy includes what that gained; had the two crystals been their only source, with pure elements left over, the same cells would give −1.43 J/m², or less if those elements reacted in turn", "the valence edge is the highest level on the k-mesh, without spin–orbit coupling, so the gap and the hole barrier may be a little over this method's converged values"]}, "run_times": ["structure search with the learned potential PET-MAD, 3 runs (179 to 234 atoms): 646 to 1,052 s each on 16 vCPUs (Intel Xeon).", "r²SCAN relaxation, 3 runs (179 to 234 atoms): 183 to 673 s each on 16 vCPUs (AMD EPYC, Intel Xeon).", "r²SCAN single point (185 atoms): 2,674 s on 16 vCPUs (AMD EPYC).", "r²SCAN single point (179 atoms): 496 s on 16 vCPUs (Intel Xeon).", "r²SCAN single point (234 atoms): 232 s on 60 vCPUs (AMD EPYC)."]}